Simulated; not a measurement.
{"formula": "Te", "space_group": "P3_121", "property": "point defect", "of": {"defect": "Br on Te's site"}, "method": {"name": "r²SCAN+rVV10 supercell at one k-point, searched from several starting structures in PBEsol, corrected for its size, and set against HSE06's band edges, with the energies of the states that are stable or nearly so from a larger supercell of 117 atoms", "program": "VASP 6.6.1, with our DFT code for the band edges and the permittivity, and pydefect 0.10.1 for the correction", "known_error": "Twenty donors' levels were 0.15 eV from measured ones on average, but the seven deeper than 0.1 eV were 0.4 off and the worst 1.4; formation energies were 0.5 eV off for Schottky and Frenkel pairs, nearly all in halides, and a like calculation of neutral oxygen vacancies was 0.8 eV off; those tests had no larger supercell."}, "notes": ["Br₂ is taken as no richer than at 1000 K and 1 bar, and all else is at 0 K.", "The remaining notes are on the crystal's structure and ground state.", "The ground state's two gaps alone don't show whether spin–orbit coupling has inverted the bands.", "With spin–orbit coupling a gap in r²SCAN+rVV10 is usually too narrow, unless the bands are inverted, so it needn't be nearer the real one than the gap without."], "caution": "Some of these results are doubtful; see the notes after them.", "values": {"host_band_gap_eV": 0.6, "stable_charges": [1, 0, -1], "transition_levels": [{"charges": "+1/0", "above_valence_band_eV": 0.45, "below_conduction_band_eV": 0.15}, {"charges": "0/-1", "above_valence_band_eV": 0.5, "below_conduction_band_eV": 0.1}], "formation_energy_with_fermi_level_at_valence_band_top_eV": {"+1": 0.84, "0": 1.29, "-1": 1.79}, "formation_energy_with_fermi_level_in_mid_gap_eV": 1.14, "growth_for_these_energies": {"favours_the_defect": "most", "chemical_potentials_from_elements_at_0_K_eV": {"Br": -1.08, "Te": 0.0}, "in_equilibrium_with": ["Br₂ gas at 1000 K and 1 bar"]}, "unpaired_electrons": {"+1": 0, "0": 1, "-1": 0}, "capture_of_a_carrier": {"charge_before": 0, "captures": "hole", "zero_phonon_line_eV": 0.45, "relaxation_energy_eV": 0.22, "mean_phonon_energy_meV": 9, "huang_rhys_factor": 24.7, "classical_barrier_to_nonradiative_capture_eV": 0.06, "emission_peak_if_radiative_eV": null, "emission_width_at_300_K_eV": null}}, "structure": {"cell": {"a": 4.466, "c": 5.949}, "sites": [["Te", "3a", 0.2649, 0, "1/3"]], "relaxed_in": "r²SCAN+rVV10", "starting_structure": "a measured one from the Crystallography Open Database"}, "ground_state": {"method": "r²SCAN+rVV10", "program": "our DFT code", "energy_above_hull_meV_per_atom": 0, "magnetic_order": "none"}, "notes_on_the_results": {"notes": ["Charges from +1 to −1 were calculated, in a supercell of 54 atoms whose images lie 13.4 Å apart. There, at one mean-value k-point, away from Γ, VASP relaxed eleven defect structures with PBEsol, and then, with r²SCAN+rVV10, the best at each charge that the defect held. A relaxation stops, often at its first step in the second functional, once it is predicted to gain under 4 meV more in the first or 8 meV in the second, and that gain is counted. One that runs out of steps may have up to 50 meV left. The size correction (after Kumagai and Oba) uses a static permittivity of 38 to 54 by axis. Across a direct gap of only 0.34 eV that permittivity may be too large, and so the correction too small.", "Aligned by the mean electrostatic potential, HSE06's valence-band top lies 0.18 eV below r²SCAN+rVV10's, and its conduction-band bottom 0.15 eV above r²SCAN+rVV10's, whose gap is 0.28 eV with the supercell's settings. These values leave out spin–orbit coupling, which narrows the ground state's gap by 0.18 eV. Unless it is said below, a deep level stays put while those edges move, so its depth changes by that edge's shift.", "With r²SCAN+rVV10, VASP also relaxed the states that are stable or nearly so in a larger supercell, of 117 atoms whose images lie 17.2 Å apart, and corrected them likewise. That changed their energies by −0.08 eV at +1, −0.04 eV at 0 and −0.01 eV at −1. The results include those changes, while the structures, the relaxation that follows a capture and any other state's energy are the first cell's. Counting from the valence-band top, the first cell alone gave (+1/0) at 0.41 eV; (0/−1) at 0.48 eV.", "At a charge of +1, it has 2 Te at 2.92 to 3.06 Å, where Te had 2 Te at 2.85 Å, and lies 0.5 Å off the site. At a charge of 0, with one unpaired electron and 40% of the atoms' spin on one Te, it has 2 Te at 2.77 to 3.36 Å, where Te had 2 Te at 2.85 Å, and lies 0.4 Å off the site. At a charge of −1, it has 1 Te at 2.74 Å, where Te had 2 Te at 2.85 Å, and lies 0.5 Å off the site.", "At a charge of 0 the defect can capture a hole from the valence-band top, which frees 0.45 eV. The atoms then move, by 5.8 amu^½ Å in mass-weighted distance, and give 0.22 eV to phonons, so the emission peaks at 0.24 eV. Of that relaxation, 0.02 eV is the correction for the cell's size, mostly for the ions' polarisation beyond it. The motion and its forces are only those within the cell. By the forces that set off that motion, the phonons' mean energy is 9 meV, and so the Huang–Rhys factor is 25. That makes the band 0.10 eV wide at half its height in the cold, and 0.25 eV at 300 K. The two states' parabolas cross 0.06 eV up, which is the classical barrier to capture without light. Any error in HSE06's gap passes into these energies. Stiff modes rule the phonons' mean energy, so the Huang–Rhys factor is a lower bound. By these energies so much of what the capture frees goes to phonons that it would hardly give light, so its peak and width are only for information. In our tests in GaN, this method's emission peaks were 0.15 to 0.9 eV too low.", "The level (0/−1) lies inside r²SCAN's own conduction band, and would leave the gap if it moved with that edge to HSE06's. The level (0/−1) lies so near the conduction-band bottom that the charge −1 may not be stable. The charge 0 is stable by only 0.03 eV, which is within this method's error, so it may not be stable at all. Only the nearest neighbours are listed, so longer bonds may be left out.", "The remaining notes are on the crystal's structure and ground state.", "Learned potentials relaxed some other structures of this formula and put them higher, and DFT didn't calculate them, so one may still be lower.", "In r²SCAN+rVV10, a gap as narrow as this crystal's is often half the real one, or less."]}, "run_times": {"this_property": ["Our DFT code, r²SCAN single point, 2 runs (3 atoms): 4 s (100 k-points) and 4 s (525 k-points) on 4 vCPUs.", "Our DFT code, r²SCAN single point with band energies, 5 runs (3 atoms): from 6 s (288 k-points, bands at 14 k-points) to 12 s (288 k-points, bands at 132 k-points) on 4 vCPUs, summing to 43 s.", "Our DFT code, HSE06 single point with band energies (3 atoms, 144 k-points, bands at 3 k-points): 27 s on 16 vCPUs (AMD EPYC).", "Our DFT code, r²SCAN DFPT Γ-point phonons, permittivity and Born charges with their ground state (3 atoms, 525 k-points, 972-point k-mesh for the density and further k-points of its own for the field's response): 2.9 min on 4 vCPUs (Intel Xeon Platinum 8259CL).", "pydefect, finite-size charge corrections, 14 runs: 2 to 3 s each on 4 vCPUs (AMD EPYC), summing to 29 s.", "Its runs, timed or not, include those on the perfect crystal, and any on an element, but not those behind its hull of competing phases."]}}